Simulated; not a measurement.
{"formula": "WMo3Se4S4", "space_group": "P3m1", "property": "Seebeck coefficient against doping and temperature", "of": {"carriers": "holes"}, "method": {"name": "Boltzmann equation at a constant relaxation time, on r²SCAN's bands with spin–orbit coupling and without rVV10", "program": "The DFT code and BoltzTraP2 26.3.1", "known_error": "In our tests on 18 doped crystals with gaps under 1 eV in r²SCAN, it missed 76 measured coefficients by 24 μV/K in the median, and nine in ten by under 100. Our checks add no k-points between the lines that a note describes, so a value can occasionally be off by several times what they show, above all where many bands cross near an edge, as in a supercell."}, "notes": ["The undoped values hang on the gap, and the coefficient above all on the assumption that electrons and holes have the same relaxation time. At 300 K they hold only for a perfect crystal, since a real one's defects can outnumber so few carriers.", "Each mass is that of one parabolic band with as many holes and the same conductivity or Seebeck coefficient. Those are of the holes alone, and count the undoped crystal's own among them.", "The values without an axis are for grains of all orientations side by side.", "While one sign of carrier conducts, the coefficient depends on how the relaxation time changes with energy, and not on its length. The second set of values has scattering in proportion to the density of states, which in doped crystals missed measurements by more, nearly always falling short, and sometimes had the wrong sign.", "Doping only moves the Fermi level in the static crystal's bands, which is crude at 10²¹ per cm³. Phonon drag and polarons are left out, and whether the crystal can be so doped or so heated isn't calculated."], "caution": "Some of these results are doubtful; see the notes after them.", "structure": {"cell": {"a": 3.235, "c": 25.587}, "sites": [["W", "1a", 0, 0, 0], ["Mo", "1a", 0, 0, 0.4911], ["Mo", "1b", "1/3", "2/3", 0.2416], ["Mo", "1b", "1/3", "2/3", 0.7497], ["Se", "1a", 0, 0, 0.6839], ["Se", "1a", 0, 0, 0.8154], ["Se", "1b", "1/3", "2/3", 0.4254], ["Se", "1b", "1/3", "2/3", 0.5569], ["S", "1a", 0, 0, 0.1815], ["S", "1a", 0, 0, 0.3017], ["S", "1b", "1/3", "2/3", 0.0602], ["S", "1b", "1/3", "2/3", 0.9397]], "relaxed_in": "r²SCAN+rVV10", "starting_structure": "a calculated one from the Alexandria database"}, "values": {"net_doping_per_cm3": [1e+18, 1e+19, 1e+20, 1e+21], "seebeck_coefficient_microvolt_per_K": {"300 K": [461, 266, 112, 40], "600 K": [500, 381, 206, 85], "900 K": [16, 365, 269, 122]}, "seebeck_coefficient_with_scattering_by_density_of_states_microvolt_per_K": {"300 K": [429, 234, 48, 9], "600 K": [423, 302, 115, 24], "900 K": [-105, 244, 168, 43]}, "seebeck_coefficient_by_axis_microvolt_per_K": {"a": {"300 K": [465, 269, 107, 41], "600 K": [493, 379, 204, 85], "900 K": [-6, 357, 268, 122]}, "c": {"300 K": [418, 229, 181, 29], "600 K": [591, 400, 228, 85], "900 K": [530, 458, 275, 116]}}, "conductivity_over_relaxation_time_1e18_per_ohm_m_s": {"300 K": [0.029, 0.29, 2.8, 22], "600 K": [0.03, 0.27, 2.6, 21], "900 K": [0.16, 0.29, 2.4, 20]}, "conductivity_over_relaxation_time_by_axis_1e18_per_ohm_m_s": {"a": {"300 K": [0.04, 0.4, 3.9, 30], "600 K": [0.042, 0.38, 3.6, 29], "900 K": [0.23, 0.4, 3.3, 28]}, "c": {"300 K": [0.0071, 0.064, 0.51, 3.9], "600 K": [0.0065, 0.062, 0.64, 5.0], "900 K": [0.02, 0.064, 0.6, 5.0]}}, "undoped_seebeck_coefficient_microvolt_per_K": {"300 K": -243, "600 K": -115, "900 K": -68}, "undoped_seebeck_coefficient_with_scattering_by_density_of_states_microvolt_per_K": {"300 K": -102, "600 K": -160, "900 K": -170}, "undoped_seebeck_coefficient_by_axis_microvolt_per_K": {"a": {"300 K": -290, "600 K": -141, "900 K": -89}, "c": {"300 K": 1131, "600 K": 725, "900 K": 532}}, "undoped_conductivity_over_relaxation_time_1e18_per_ohm_m_s": {"300 K": 1.8e-05, "600 K": 0.014, "900 K": 0.16}, "undoped_conductivity_over_relaxation_time_by_axis_1e18_per_ohm_m_s": {"a": {"300 K": 2.7e-05, "600 K": 0.02, "900 K": 0.23}, "c": {"300 K": 1.8e-06, "600 K": 0.0013, "900 K": 0.016}}, "undoped_carriers_of_each_sign_per_cm3": {"300 K": 250000000000000.0, "600 K": 2e+17, "900 K": 2.6e+18}, "fermi_level_below_the_valence_band_top_eV": {"300 K": [-0.08, -0.01, 0.09, 0.3], "600 K": [-0.21, -0.09, 0.05, 0.29], "900 K": [-0.29, -0.19, 0.0, 0.26]}, "conductivity_mass_in_electron_masses": {"300 K": [0.96, 0.97, 1.0, 1.3], "600 K": [1.0, 1.0, 1.1, 1.3], "900 K": [1.1, 1.1, 1.2, 1.4]}, "seebeck_mass_in_electron_masses": {"300 K": [0.78, 0.77, 0.89, 1.4], "600 K": [0.96, 0.97, 1.1, 1.5], "900 K": [1.2, 1.2, 1.2, 1.5]}, "highest_power_factor_over_relaxation_time_1e10_W_per_m_K2_s": {"300 K": 5.5, "600 K": 15, "900 K": 30}, "doping_at_that_power_factor_per_cm3": {"300 K": 3e+20, "600 K": 5e+20, "900 K": 1e+21}, "seebeck_coefficient_at_that_power_factor_microvolt_per_K": {"300 K": 83, "600 K": 118, "900 K": 122}, "with_a_coefficient_of_at_least_100_microvolt_per_K": {"highest_power_factor_over_relaxation_time_1e10_W_per_m_K2_s": {"300 K": 4.6}, "doping_at_that_power_factor_per_cm3": {"300 K": 2e+20}, "seebeck_coefficient_at_that_power_factor_microvolt_per_K": {"300 K": 101}}, "gap_of_these_bands_eV": 0.6}, "ground_state": {"method": "r²SCAN+rVV10", "program": "dft", "energy_above_hull_meV_per_atom": 14, "magnetic_order": "none"}, "notes_on_the_results": {"notes": ["The undoped crystal's own electrons and holes change the coefficient by 10 μV/K or more up to 10¹⁸ per cm³ at 600 K and up to 10¹⁹ at 900 K, and the second set's often at heavier doping and lower temperature too. Those values hang on the gap, and on giving electrons and holes the same relaxation time. r²SCAN usually makes a gap too narrow. HSE06 gives these bands a gap of 0.90 eV.", "The bands have a gap of 0.60 eV, against a gap of 0.61 eV without spin–orbit coupling.", "The sums count the calculated bands' states within 1.2 eV of the band edges, with BoltzTraP2's limit on the Fermi function's argument (fd._FD_XMAX) set to 60. For the second set, our script finds the mean squared velocity at each energy in bins of 0.005 meV, on up to eight randomly shifted k-meshes.", "BoltzTraP2 interpolated the bands from 516 k-points that symmetry leaves distinct, and misses further points near the edges by about 1 meV. The crystal's lattice planes lie up to 25.6 Å apart, so each k-point near a band edge was put on a line of 16 across the zone, at right angles to those planes. As a check, the sums were repeated with lines of half as many, and with a Fourier series that is smoother from one line to the next, each time with other random shifts. That changes the given tables of Seebeck coefficients and conductivities by 4% or less, with a coefficient's size taken as at least 86 μV/K and at most 500.", "The highest power factor is sought among the dopings of 10¹⁷ to 10²¹ per cm³ that give the coefficient the carriers' own sign, and leave the Fermi level within 0.5 eV of the gap. At 900 K it is still rising at one of those limits. At 300 K its coefficient is under 100 μV/K in size, so the carriers' own conduction of heat would leave a poor thermoelectric.", "The remaining notes are on the crystal's structure and ground state.", "At its size, the gap in r²SCAN+rVV10 is typically 20 to 40% too narrow, by our tests, and can be under half the real one."]}, "run_times": {"this_property": ["r²SCAN single point, 2 runs (12 atoms): 10 s (49 k-points) and 20 s (225 k-points) on 4 vCPUs (AMD EPYC).", "r²SCAN single point with band energies (12 atoms, 144 k-points, bands at 122 k-points): 16 s on 16 vCPUs (AMD EPYC).", "r²SCAN single point with band energies, 2 runs (12 atoms, 144 k-points): 20 s (bands at 21 k-points) and 25 s (bands at 38 k-points) on 4 vCPUs (AMD EPYC).", "r²SCAN+SOC single point with band energies, 3 runs (12 atoms, 144 k-points): from 20 s (bands at 5 k-points) to 37 s (bands at 56 k-points) on 16 vCPUs (AMD EPYC), summing to 90 s.", "r²SCAN+SOC single point with band energies, 2 runs (12 atoms, 144 k-points, bands at 233 k-points): 3.3 to 3.6 min each on 16 vCPUs (Intel Xeon).", "BoltzTraP2, band interpolation and Boltzmann transport, 3 runs (12 atoms, 20 bands): from 31 s (264 irreducible k-points) to 2.1 min (516 irreducible k-points) on 4 vCPUs (AMD EPYC), summing to 4.3 min.", "Together these used 2.7 vCPU-hours."]}}